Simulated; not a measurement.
{"formula": "CuSeO3", "space_group": "P-1", "property": "Bader charges", "method": {"name": "r²SCAN+U (U = 3 eV on Cu), with Bader's analysis of the density", "program": "our DFT code", "known_error": "In our tests on over 100 crystals, our DFT code's and VASP's mean charges of an element differed by 0.01 e in the median, and by about 0.3 e at most, in perchlorates, where our DFT code's match a calculation with all the electrons."}, "notes": ["Sites are numbered by element in the order of the structure's list, and are given only where an element's atoms differ by 0.05 e or more.", "A Bader charge is not an oxidation state: in a salt it's usually smaller, and in an alloy it also counts how the atoms share the space.", "Our own script averages the atoms' charges, and gives any maximum of the density on a bond between two like atoms of a non-metal or metalloid to those atoms.", "The remaining notes are on the crystal's structure and ground state.", "In our tests on ten oxides and oxychlorides of divalent Cu, the gap in r²SCAN with a U missed measured ones by 0.4 eV on average, and was from 1.0 too narrow to 0.4 too wide.", "r²SCAN+U can choose the wrong magnetic order, or give one to a crystal that really has none."], "structure": {"cell": {"a": 4.727, "b": 8.826, "c": 10.677, "alpha": 65.92, "beta": 88.41, "gamma": 88.73}, "sites": [["Cu", "1a", 0, 0, 0], ["Cu", "1b", 0, 0, 0.5], ["Cu", "2i", 0.033, 0.6463, 0.3379], ["Cu", "2i", 0.4729, 0.9877, 0.2559], ["Se", "2i", 0.0238, 0.7569, 0.8331], ["Se", "2i", 0.421, 0.302, 0.8762], ["Se", "2i", 0.4532, 0.2715, 0.4756], ["O", "2i", 0.0639, 0.1923, 0.3318], ["O", "2i", 0.1221, 0.0708, 0.1457], ["O", "2i", 0.2046, 0.3996, 0.4933], ["O", "2i", 0.2265, 0.7039, 0.1585], ["O", "2i", 0.2847, 0.4381, 0.7263], ["O", "2i", 0.2982, 0.0795, 0.5744], ["O", "2i", 0.314, 0.7743, 0.3873], ["O", "2i", 0.3116, 0.1148, 0.8767], ["O", "2i", 0.3715, 0.7941, 0.8324]], "relaxed_in": "r²SCAN+U (U = 3 eV on Cu)", "starting_structure": "a measured one from the Crystallography Open Database"}, "values": {"mean_charges_e": {"Cu": 1.28, "Se": 2.08, "O": -1.12}, "charges_of_unlike_sites_e": {"Cu1": 1.27, "Cu2": 1.24, "Cu3": 1.29, "Cu4": 1.28}, "mean_basin_volumes_Å3": {"Cu": 10.1, "Se": 16.2, "O": 13.6}}, "ground_state": {"method": "r²SCAN+U", "program": "our DFT code", "energy_above_hull_meV_per_atom": 0, "magnetic_order": "antiferromagnetic"}, "run_times": {"this_property": ["Our DFT code, r²SCAN+U single point with Bader charges (60 atoms, 48 k-points, spin-polarised): 4.3 min on 16 vCPUs (AMD EPYC)."]}}